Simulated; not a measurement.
{"material": "amorphous SiO₂/largely crystalline HfO₂ with an oxide layer of 50% In and 50% La, at 10.9×10¹⁴ cations/cm²", "family": "thinner and thicker dipole layers between amorphous silica and largely crystalline hafnia", "design": {"dopant": "In", "codopant": "La", "share": 50, "cations": 12}, "added_cations_1e14_per_cm2": {"In": 5.44, "La": 5.44}, "method": "Learned potentials made this structure. NEP89 quenched the two films, and PET-MAD relaxed them, and then, with every mass set to 25 u, melted the middle of the stack at 5000 K, held it at 3200 K for 4.5 ps, cooled it to 1400 K in 9 ps and then to 100 K, and relaxed it. r²SCAN at 500 eV (PAW, Γ point, dipole correction) then relaxed it for up to 12 steps, towards 0.12 eV/Å. Atoms tagged 0 stayed where the potentials put them, and those tagged 2 moved as one body. The undoped stacks' and crystalline oxides' values were calculated beforehand in the DFT code, with the same PAW files. A threshold shift is the vacuum step of a blank, which is the same stack with a layer of HfO₂, less this stack's. The blank's layer has as many cations as this one. What HSE06 adds to the blank is taken from a blank with eight. No cell was tested for whether bonds still join the silica to the hafnia.", "check_against_measurements": "At this dose the method failed its check. With La, Al and Y, mean shifts from the blank were 0.37 V off, where predicting no shift gives 0.29, though the three came out in the measured order. From the stack with no layer, which wasn't the check's zero, they were 0.20 V off. The measured values were interpolated or scaled from other doses, and the other elements and quantities are unchecked at this one. No measured shift was compared for In. Measured with La alone, in other stacks: −55 mV for each 10¹⁴/cm² (Suarez-Segovia et al., IEEE Electron Device Letters), and −0.35 V from a cap of unknown dose (Sato et al., VLSI Symposium 2008).", "limits": "There is no silicon channel, gate metal or fixed charge, and the layer was put at the interface by hand. The potentials have no explicit long-range electrostatics. PET-MAD's energies favour large dipoles more than r²SCAN's do, so it probably exaggerates differences between layers. The slab's free faces can set its gap. The melt's height is fixed by an assumed volume for each oxide, which the added thickness mostly repeats.", "note": "This is one small glass. Its step scatters from glass to glass by 0.6 to 1.2 V, depending on the layer, so only the mean of many is a prediction. A state's shares are as the DFT code divides it among the atoms, and another division would give other shares.", "zero_of_the_shifts": "The blank only adds HfO₂ to HfO₂, which should shift nothing, yet its vacuum step lies 0.41 ± 0.05 V from that of the stack with no layer, for an unknown cause. So the zero of these shifts is unsure by about that much, and those from the blank were mostly more negative than the measured ones.", "threshold_shift_of_all_cells_V": {"mean": -0.712, "standard_error": 0.066, "cells": 126, "mean_from_the_stack_with_no_layer": -0.309}, "r2SCAN": {"vacuum_step_hafnia_less_silica_eV": -0.911, "slab_gap_eV": 3.552, "highest_filled_state_shares": {"Si": 0.0, "O": 0.94, "Hf": 0.01, "In": 0.03, "La": 0.02}, "lowest_empty_state_shares": {"Si": 0.02, "O": 0.57, "Hf": 0.06, "In": 0.25, "La": 0.1}, "threshold_shift_V": -0.352, "largest_force_left_eV_per_angstrom": 0.096, "dopants": {"In": {"effective_coordination_number": 5.29, "oxygen_bond_angstrom": 2.148, "share_of_its_oxygens_on_Si": 0.22, "share_of_its_oxygens_on_Hf": 0.7}, "La": {"effective_coordination_number": 4.7, "oxygen_bond_angstrom": 2.396, "share_of_its_oxygens_on_Si": 0.55, "share_of_its_oxygens_on_Hf": 0.27}}, "Si_O_Si_bridges": 41, "oxygens_on_one_Si": 14, "O_O_bonds": 0}, "structure_from_the_learned_potentials": {"cell_angstrom": [10.5, 10.5, 31.0], "elements": "Si Si O O Si O Si O Si Si O O O O O O Si O O Si O O Si O O O O O Si O O O O Si O O Si Si O O Si O Si Si O O Si Si O O O O O O Si O O O O O O O Si O O Si O Si Si O O Si O O O Hf Hf O Hf Hf O Hf Hf O O O O O O Hf O O O O O O O O O Hf Hf O O O Hf Hf O O O Hf O O O O Hf O Hf O O Hf Hf O Hf Hf Hf Hf O O O O O Hf O Hf O O O O O Hf O O O Hf O O In O O La O In O La O O O O O In In O La O La O La O O In In O La O", "tags": "101011110001111000100001101100000001100111100011101010011100011000010001112212221112122122111221222121121112122221211122121121211122221121211122111111111111111111111111111111", "positions_angstrom": [[0.768, 3.096, 12.582], [3.743, 7.962, 6.388], [2.211, 2.356, 12.678], [6.683, 7.696, 8.283], [8.085, 5.812, 11.284], [1.171, 7.712, 9.754], [7.089, 9.975, 11.966], [2.699, 5.622, 9.422], [7.82, 4.75, 7.441], [2.595, 2.684, 7.717], [5.491, 1.182, 6.554], [0.025, 4.197, 15.908], [7.633, 7.583, 15.094], [2.011, 6.129, 15.355], [6.315, 9.839, 10.541], [7.615, 5.301, 8.959], [2.109, 6.927, 8.697], [10.08, 1.79, 8.554], [6.672, 6.589, 10.769], [6.416, 6.373, 9.167], [4.412, 10.348, 8.516], [3.906, 3.559, 8.037], [4.159, 0.345, 6.98], [8.434, 0.47, 11.716], [7.651, 8.669, 12.711], [9.396, 4.462, 7.278], [1.188, 4.478, 13.465], [4.371, 0.968, 10.959], [6.806, 7.455, 6.671], [1.114, 6.364, 7.565], [6.284, 1.548, 9.051], [2.072, 2.208, 9.154], [2.573, 7.153, 5.536], [4.028, 4.717, 9.158], [5.128, 5.672, 8.505], [0.402, 3.201, 10.957], [10.034, 7.779, 9.783], [6.64, 1.864, 7.485], [7.368, 5.939, 6.416], [9.93, 2.525, 13.3], [0.119, 9.519, 14.367], [7.871, 4.239, 11.435], [9.96, 10.341, 11.518], [9.496, 8.738, 6.743], [3.752, 9.564, 6.088], [1.523, 3.654, 7.044], [1.382, 4.694, 15.141], [0.611, 2.039, 9.803], [4.428, 4.245, 10.65], [0.493, 5.216, 5.348], [8.372, 6.226, 12.86], [6.892, 3.44, 7.208], [9.536, 10.389, 15.273], [9.544, 8.254, 8.304], [1.056, 6.641, 5.973], [9.362, 6.452, 10.427], [9.654, 8.935, 10.835], [0.489, 0.653, 10.611], [3.296, 7.754, 7.952], [2.926, 1.389, 6.827], [8.011, 1.134, 7.088], [0.233, 10.252, 12.915], [2.253, 2.263, 16.663], [10.473, 7.84, 5.791], [5.292, 7.533, 6.056], [9.605, 1.288, 7.06], [10.063, 10.273, 6.678], [5.302, 0.434, 9.772], [0.107, 3.94, 6.34], [7.954, 8.522, 6.201], [10.096, 2.412, 5.951], [8.413, 7.594, 13.674], [2.885, 3.692, 20.798], [8.379, 0.677, 19.664], [1.868, 4.037, 23.835], [8.587, 0.536, 25.217], [6.973, 2.263, 19.988], [4.586, 7.542, 23.641], [3.341, 0.538, 25.226], [6.002, 2.288, 24.116], [1.081, 1.314, 16.102], [1.864, 9.385, 19.946], [1.653, 2.303, 20.178], [9.838, 4.04, 23.631], [0.555, 2.167, 21.917], [9.837, 0.539, 23.635], [4.637, 2.291, 25.593], [5.804, 9.279, 22.092], [4.586, 0.542, 23.639], [0.754, 5.788, 24.117], [6.001, 2.126, 18.194], [0.788, 7.64, 20.131], [6.15, 5.47, 17.502], [9.836, 7.539, 23.632], [1.867, 7.54, 23.836], [5.898, 0.317, 20.102], [9.885, 2.291, 25.591], [7.445, 9.289, 25.64], [7.444, 5.784, 25.646], [7.43, 9.297, 19.413], [6.002, 9.288, 24.119], [0.294, 3.919, 19.971], [9.914, 8.072, 14.048], [2.194, 2.288, 25.652], [9.677, 7.55, 21.461], [9.588, 0.5, 21.443], [3.607, 6.113, 20.804], [2.195, 9.289, 25.651], [0.512, 9.413, 21.94], [3.339, 7.538, 25.228], [7.116, 0.538, 23.825], [4.587, 4.045, 23.641], [1.866, 0.538, 23.838], [3.392, 9.046, 21.272], [0.754, 2.288, 24.12], [0.962, 5.741, 18.211], [7.289, 5.73, 19.254], [8.621, 7.516, 19.589], [9.886, 9.284, 25.591], [8.59, 7.534, 25.218], [9.454, 4.065, 21.521], [7.443, 2.286, 25.64], [4.573, 0.304, 21.578], [4.876, 7.551, 21.426], [0.753, 9.287, 24.12], [10.029, 4.113, 18.034], [7.117, 4.038, 23.826], [3.725, 1.542, 16.693], [8.499, 9.266, 21.385], [3.131, 0.912, 20.226], [7.113, 7.536, 23.833], [3.339, 4.038, 25.227], [9.885, 5.785, 25.588], [8.59, 4.035, 25.216], [0.464, 5.733, 21.975], [9.423, 2.215, 17.44], [4.636, 5.789, 25.603], [0.512, 0.495, 19.766], [2.193, 5.789, 25.647], [4.664, 4.275, 21.48], [3.268, 9.344, 18.492], [8.367, 3.814, 19.433], [4.638, 9.291, 25.597], [5.999, 5.786, 24.124], [6.004, 4.222, 20.035], [8.804, 5.698, 17.774], [10.142, 0.263, 17.688], [5.778, 5.849, 22.108], [5.299, 5.102, 14.588], [7.068, 9.842, 15.791], [1.743, 2.773, 18.139], [1.717, 5.649, 20.205], [0.851, 9.012, 17.844], [2.705, 8.129, 16.426], [4.928, 2.587, 13.631], [6.229, 0.249, 13.089], [8.458, 5.758, 21.296], [6.148, 7.528, 19.856], [2.527, 3.55, 15.631], [5.892, 6.632, 15.799], [9.68, 2.166, 15.342], [8.403, 2.306, 21.648], [7.318, 2.573, 12.794], [4.931, 8.441, 15.627], [3.854, 4.406, 12.831], [7.535, 2.284, 15.116], [3.768, 0.731, 13.063], [1.625, 9.338, 14.862], [5.492, 2.29, 21.789], [10.059, 7.408, 18.075], [4.603, 0.452, 18.321], [6.189, 9.702, 17.793], [5.634, 3.301, 16.174], [8.648, 9.238, 17.679]]}, "structure_after_r2SCAN": {"cell_angstrom": [10.5, 10.5, 31.0], "elements": "Si Si O O Si O Si O Si Si O O O O O O Si O O Si O O Si O O O O O Si O O O O Si O O Si Si O O Si O Si Si O O Si Si O O O O O O Si O O O O O O O Si O O Si O Si Si O O Si O O O Hf Hf O Hf Hf O Hf Hf O O O O O O Hf O O O O O O O O O Hf Hf O O O Hf Hf O O O Hf O O O O Hf O Hf O O Hf Hf O Hf Hf Hf Hf O O O O O Hf O Hf O O O O O Hf O O O Hf O O In O O La O In O La O O O O O In In O La O La O La O O In In O La O", "tags": "101011110001111000100001101100000001100111100011101010011100011000010001112212221112122122111221222121121112122221211122121121211122221121211122111111111111111111111111111111", "positions_angstrom": [[0.533, 3.356, 12.297], [3.743, 7.962, 6.388], [1.966, 2.606, 12.49], [6.683, 7.696, 8.283], [8.093, 5.994, 11.34], [1.189, 7.747, 9.748], [6.972, 10.078, 11.896], [2.706, 5.632, 9.455], [7.82, 4.75, 7.441], [2.595, 2.684, 7.717], [5.491, 1.182, 6.554], [-0.282, 4.641, 15.46], [7.415, 7.874, 15.006], [1.81, 6.497, 14.838], [6.202, 9.808, 10.497], [7.615, 5.301, 8.959], [2.109, 6.927, 8.697], [10.08, 1.79, 8.554], [6.668, 6.68, 10.755], [6.416, 6.373, 9.167], [4.412, 10.348, 8.516], [3.906, 3.559, 8.037], [4.159, 0.345, 6.98], [8.234, 0.632, 11.518], [7.719, 8.877, 12.645], [9.396, 4.462, 7.278], [0.894, 4.796, 13.066], [4.357, 1.074, 10.922], [6.806, 7.455, 6.671], [1.114, 6.364, 7.565], [6.284, 1.548, 9.051], [2.072, 2.208, 9.154], [2.573, 7.153, 5.536], [4.028, 4.717, 9.158], [5.128, 5.672, 8.505], [0.304, 3.485, 10.664], [10.052, 7.882, 9.789], [6.64, 1.864, 7.485], [7.368, 5.939, 6.416], [9.704, 2.711, 12.918], [-0.036, 9.821, 14.317], [7.918, 4.426, 11.444], [9.784, 10.544, 11.416], [9.496, 8.738, 6.743], [3.752, 9.564, 6.088], [1.523, 3.654, 7.044], [1.091, 5.098, 14.717], [0.586, 2.17, 9.748], [4.502, 4.234, 10.621], [0.493, 5.216, 5.348], [8.359, 6.437, 12.905], [6.892, 3.44, 7.208], [9.318, 10.716, 15.103], [9.544, 8.254, 8.304], [1.056, 6.641, 5.973], [9.361, 6.599, 10.477], [9.641, 9.135, 10.692], [0.424, 0.888, 10.687], [3.296, 7.754, 7.952], [2.926, 1.389, 6.827], [8.011, 1.134, 7.088], [-0.036, 10.397, 12.829], [1.965, 2.676, 16.206], [10.473, 7.84, 5.791], [5.292, 7.533, 6.056], [9.605, 1.288, 7.06], [10.063, 10.273, 6.678], [5.257, 0.46, 9.764], [0.107, 3.94, 6.34], [7.954, 8.522, 6.201], [10.096, 2.412, 5.951], [8.364, 7.815, 13.705], [2.504, 4.122, 20.361], [8.018, 1.103, 19.21], [1.476, 4.464, 23.332], [8.195, 0.963, 24.714], [6.608, 2.676, 19.55], [4.194, 7.969, 23.138], [2.949, 0.965, 24.723], [5.61, 2.714, 23.613], [0.78, 1.77, 15.632], [1.467, 9.799, 19.517], [1.305, 2.738, 19.69], [9.446, 4.467, 23.127], [0.164, 2.614, 21.419], [9.445, 0.966, 23.131], [4.245, 2.718, 25.09], [5.435, 9.69, 21.583], [4.194, 0.969, 23.135], [0.362, 6.215, 23.613], [5.674, 2.491, 17.74], [0.413, 8.053, 19.678], [5.761, 5.86, 17.09], [9.443, 7.966, 23.128], [1.475, 7.967, 23.333], [5.535, 0.738, 19.639], [9.493, 2.718, 25.088], [7.053, 9.716, 25.137], [7.052, 6.211, 25.142], [7.053, 9.686, 18.991], [5.609, 9.715, 23.615], [-0.05, 4.355, 19.468], [9.828, 8.29, 14.236], [1.802, 2.715, 25.149], [9.281, 7.927, 20.974], [9.214, 0.932, 20.961], [3.259, 6.531, 20.222], [1.803, 9.716, 25.148], [0.162, 9.874, 21.443], [2.947, 7.965, 24.725], [6.724, 0.965, 23.322], [4.195, 4.472, 23.138], [1.474, 0.965, 23.335], [2.999, 9.475, 20.846], [0.362, 2.715, 23.617], [0.624, 6.209, 17.7], [6.915, 6.13, 18.783], [8.246, 7.877, 19.129], [9.494, 9.711, 25.088], [8.198, 7.962, 24.714], [9.09, 4.465, 21.023], [7.051, 2.713, 25.136], [4.194, 0.715, 21.094], [4.482, 7.973, 20.927], [0.361, 9.714, 23.616], [9.684, 4.564, 17.555], [6.725, 4.465, 23.323], [3.414, 1.915, 16.218], [8.147, 9.672, 20.904], [2.765, 1.342, 19.751], [6.721, 7.963, 23.33], [2.947, 4.465, 24.724], [9.493, 6.212, 25.085], [8.198, 4.462, 24.712], [0.096, 6.145, 21.479], [9.107, 2.664, 17.011], [4.244, 6.216, 25.099], [0.154, 0.939, 19.296], [1.801, 6.216, 25.144], [4.296, 4.69, 20.988], [2.966, 9.685, 18.14], [8.017, 4.239, 18.984], [4.246, 9.718, 25.094], [5.607, 6.213, 23.621], [5.64, 4.61, 19.557], [8.438, 6.104, 17.299], [9.79, 0.688, 17.294], [5.384, 6.278, 21.601], [5.1, 5.416, 14.16], [6.809, 10.24, 15.414], [1.478, 3.201, 17.677], [1.342, 6.078, 19.715], [0.521, 9.43, 17.424], [2.455, 8.361, 16.184], [4.642, 2.792, 13.469], [6.049, 0.306, 12.998], [8.084, 6.161, 20.874], [5.774, 7.943, 19.374], [2.254, 3.979, 15.211], [5.562, 6.994, 15.369], [9.372, 2.552, 14.925], [8.018, 2.726, 21.194], [6.849, 2.74, 12.346], [4.557, 8.757, 15.187], [3.531, 4.662, 12.66], [7.251, 2.517, 14.662], [3.431, 0.916, 13.003], [1.521, 9.769, 14.681], [5.124, 2.712, 21.314], [9.662, 7.851, 17.565], [4.238, 0.83, 17.862], [5.816, 10.078, 17.356], [5.413, 3.629, 15.77], [8.309, 9.652, 17.34]]}, "run_times": ["melt and quench of 2 cells with the learned potential PET-MAD, 64 runs (174 atoms): 2,218 to 4,965 s each on 4 vCPUs (AMD EPYC, Intel Xeon).", "r²SCAN relaxation, 128 runs (174 atoms): 149 to 1,180 s each on 16 vCPUs (AMD EPYC, Intel Xeon).", "HSE06 single point, 4 runs (174 atoms): 470 to 795 s each on 16 vCPUs (AMD EPYC, Intel Xeon)."]}